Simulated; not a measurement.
{"film": "amorphous Y₂O₃", "guest": "Y", "method": "Plane-wave PAW DFT in our DFT code, at Γ, in fixed periodic cells with one added atom of the guest. Many starts were proposed by a learned potential, and r²SCAN found every structure here, with a cutoff of 330 eV, coarse grids and a held total spin. Energies are single points at those structures, with a free spin and the program's search for lower electronic states, in r²SCAN, r²SCAN+rVV10 and PBEsol at 570 eV, and in HSE06 and DD-PBE0 at 510 eV. (The cutoffs are smooth, and the program's warnings quote their upper ends, 10% higher.) Another method may prefer another site, spin or path than r²SCAN's. DD-PBE0 is PBE0 with 1/ε∞ of exact exchange, here 0.26. A full shell with a wide gap was tested for a magnetic state only in r²SCAN. There is no spin–orbit coupling, and no thermal or zero-point term. A cell's highest filled and lowest empty Kohn–Sham levels are given where they lie at the guest, shifted for its images, which can put them outside the gap.", "cells": "The film is modelled by 6 periodic cells, with no surface, which were chosen from 12 for a low energy and a wide gap. First the learned potential PET-MAD-S 1.6 quenched them from the melt at a median rate of about 600 K/ps, with springs to keep hot anions from pairing. r²SCAN, in an earlier build of our DFT code, then aged each by keeping whichever of over 100 local disturbances lowered it, and r²SCAN+rVV10 relaxed it to zero stress. This record uses 1 of them. Cell 1 is left out, as its film partly crystallised during the searches.", "check_against_measurements": "We found no measured energy of solution or charge level to check these against. Ten ions' bonds in silica, two silicate glasses and As₂Se₃ were a mean of 3.7% from those in X-ray absorption, and mostly too long, which missed our mark of 3%. The measured ions have compensating charges nearby, which these lack, and six are in a glass of another composition.", "known_errors": "Cells scatter by a median 0.14 eV, and in 10 trials another seed's first search moved the stablest energy by a mean of 0.15 eV (each about 6% of a typical one), and at worst by 0.65 eV. In cells four times as large, 9 energies at charge +1 moved by a mean of 0.02 eV (about 1%), 16 at +2 by 0.10 eV (2%), and 10 at higher charges by 0.25 eV (5%), and at worst by 0.53 eV. About a tenth of charged sites have a potential that is centred away from the guest, and can be further off. VASP's r²SCAN, at the same structures, differed from 21 energies of solution by a mean of 0.04 eV (1.5%). A search twice as hard found a site over 0.1 eV lower for 16 of 81 charges, and ended that much higher for 3. Real films have rarer and deeper sites, and other defects, than a few small cells do, and their density may differ.", "film_alone": {"atoms_in_a_cell": {"O": 63, "Y": 42}, "density_g_per_cm3": 5.19, "r²SCAN_permittivity_at_Γ_as_a_median_of_three_cells": {"static": 17.87, "optical": 3.85}, "gap_at_Γ_eV": {"r²SCAN": 4.22, "r²SCAN+rVV10": 4.15, "PBEsol": 3.64, "HSE06": 5.21, "DD-PBE0": 6.03}}, "definitions": "An energy of solution is that of moving one atom from its own crystal (hcp Y, relaxed in each semilocal method on a dense mesh), or from the vacuum, to the lowest site found in a cell. Any electrons go to or from the middle of that method's gap. A real contact sets another Fermi level, and each eV higher adds the charge × 1 eV, so a negative energy needn't mean that the metal dissolves. A charge is the whole cell's, and needn't be the guest's oxidation state. Its images are corrected by Kumagai and Oba's scheme. Charges from 0 to +3 were tried. A learned potential relaxed over 100 starts in a cell, in its voids and its bonds, and at each charge r²SCAN relaxed the lowest few and some others. In cell 1 r²SCAN also started from low sites found there for Au and Ru. The guest replaces no atom, so a slow reaction with the film could end lower. A charge has values only if r²SCAN leaves no loose electron, hole or spin in the film in at least half of the cells, though the film's own bonds may take up or give a pair of electrons. A level under 0 or over the gap lies in a band. Two of the film's atoms count as bonded up to 0.33 Å over their covalent radii's sum, unless both are Si, Ge, B or P and they share two or more N, O or C neighbours. A bond is listed as broken or made only if their distance also changes by over 0.5 Å, and a metal's contacts with metals, Si or Ge aren't listed.", "stablest_charge_at_mid-gap": {"r²SCAN": "+3", "r²SCAN+rVV10": "+3", "PBEsol": "+3", "HSE06": "+3", "DD-PBE0": "+3"}, "references'_moments_μB": {"the_free_atom": 1.0, "an_atom_of_its_crystal": {"r²SCAN": 0.7, "r²SCAN+rVV10": 0.6, "PBEsol": 0.0}}, "methods_agree_on": {"the_sign_from_its_crystal": true, "the_sign_from_the_free_atom": true}, "charges_with_no_value": {"0": "In r²SCAN an electron lies in the film, away from the guest, in most or all of the cells.", "+1": "In r²SCAN much of the spin lies in the film, away from the guest, in most or all of the cells.", "+2": "In r²SCAN an electron lies in the film, away from the guest, in most or all of the cells."}, "run_times": ["the guest's starting places, by geometry alone: 10 s on 4 vCPUs (AMD EPYC 9755).", "relaxations with a learned potential, and not DFT, 8 runs (106 atoms): 3 to 20 s each on one shared H100.", "relaxations at each charge, in r²SCAN at the searches' cutoff, in our DFT code (106 atoms): 92 s on one H100.", "relaxations at each charge, in r²SCAN at the searches' cutoff, in our DFT code (106 atoms): 211 s on 4 vCPUs (AMD EPYC 9755).", "single points in r²SCAN, then r²SCAN+rVV10, then PBEsol, with the search for lower states, in our DFT code, 3 runs (105 to 106 atoms): 120 to 451 s each on 8 vCPUs (AMD EPYC, AMD EPYC 9755).", "single points in HSE06, then DD-PBE0, with the search for lower states, in our DFT code (105 atoms): 14 s on one H200.", "relaxations of the film with the guest taken out, in r²SCAN at the searches' cutoff, in our DFT code (105 atoms): 428 s on 4 vCPUs (AMD EPYC 9755).", "single points in r²SCAN, with the search for lower states, in our DFT code (105 atoms): 166 s on 8 vCPUs (AMD EPYC 9755).", "single points in HSE06, then DD-PBE0, with the search for lower states, in our DFT code, 2 runs (106 atoms): 17 to 35 s each on one H100.", "the free atom in r²SCAN, in our DFT code (1 atoms): 145 s on 8 vCPUs (AMD EPYC).", "the free atom in r²SCAN+rVV10, in our DFT code (1 atoms): 207 s on 8 vCPUs (AMD EPYC).", "the free atom in PBEsol, in our DFT code (1 atoms): 84 s on 8 vCPUs (AMD EPYC).", "the free atom in HSE06, in our DFT code (1 atoms): 171 s on 8 vCPUs (AMD EPYC).", "the free atom in DD-PBE0, in our DFT code (1 atoms): 229 s on 8 vCPUs (Intel Xeon).", "the guest's own crystal, relaxed in r²SCAN, in our DFT code (2 atoms): 64 s on 8 vCPUs (AMD EPYC).", "the guest's own crystal, relaxed in r²SCAN+rVV10, in our DFT code (2 atoms): 63 s on 8 vCPUs (AMD EPYC).", "the guest's own crystal, relaxed in PBEsol, in our DFT code (2 atoms): 26 s on 8 vCPUs (AMD EPYC)."]}